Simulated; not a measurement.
{"formula": "Ag2Ga2Te3S", "space_group": "C2", "property": "surface energy and band edges", "of": {"face": "(1 1 -1)", "terminations": ["GaTe, with Te at 0.11 Å beneath it as cut", "S, with Ga at 0.19 Å beneath it as cut"]}, "method": {"name": "r²SCAN+rVV10 on a slab, with HSE06 for the band edges that are marked so", "program": "dft", "known_error": "In our tests on ten faces, ionisation energies were on average 0.4 eV off in HSE06 and 0.8 in r²SCAN, and up to 1.1 and 1.7 too low (MgO), and seven faces' affinities 0.3 and 0.4 eV off on average, and up to 0.9 and 1.2; the surface energy is untested."}, "notes": ["The cut breaks 4.0 Ag–Te (2.80 to 2.81 Å), 2.0 Ga–S (2.32 Å) and 2.0 Ga–Te (2.62 Å) bonds per nm², for the two new faces together.", "The slab's two sides differ, so its energy and stress are their means, and any pair of numbers is in the order of the terminations.", "The slab is bare and stoichiometric. A learned potential (PET-OMat) chose its cut and starting positions, from which r²SCAN+rVV10 relaxed it, with its middle held. A reconstruction may have been missed.", "The remaining notes are on the crystal's structure and ground state.", "r²SCAN+rVV10 puts Cu's and Ag's filled d levels too high, so such a compound's gap is typically 0.6 to 1.1 eV too narrow, and can close.", "With spin–orbit coupling a gap in r²SCAN+rVV10 is usually too narrow, so it needn't be nearer the real one than the gap without."], "structure": {"cell": {"a": 12.958, "b": 6.262, "c": 6.096, "beta": 116.7}, "sites": [["Ag", "4c", 0.1103, 0, 0.8224], ["Ga", "4c", 0.1204, 0.469, 0.3841], ["Te", "2a", 0, 0.7094, 0], ["Te", "4c", 0.2462, 0.2209, 0.2574], ["S", "2b", 0, 0.276, 0.5]], "relaxed_in": "r²SCAN+rVV10", "starting_structure": "a calculated one, made by putting other elements into a structure from the Materials Project or the Crystallography Open Database and relaxing it with the learned potential PET-OMat", "slab": {"atoms": 40, "thickness_A": 21.8, "surface_cell": {"a": 7.2, "b": 7.31, "gamma": 105.9}}}, "values": {"mean_surface_energy_J_per_m2": 0.43, "ionisation_energy_eV": [5.33, 5.39], "electron_affinity_eV": [4.38, 4.45], "ionisation_energy_hse06_eV": [5.62, 5.67], "electron_affinity_hse06_eV": [4.18, 4.23], "mean_tensile_surface_stress_averaged_over_directions_N_per_m": 0.7, "outer_atoms_move_out_from_slab_middle_A": [{"Ga": -0.7, "Te": 0.51}, {"S": 0.23}]}, "ground_state": {"method": "r²SCAN+rVV10", "program": "dft", "energy_above_hull_meV_per_atom": 20, "magnetic_order": "none"}, "notes_on_the_results": {"notes": ["The values leave out spin–orbit coupling, which takes the crystal's gap from 0.94 to 0.83 eV, and can move both band edges.", "Another cut of this face gives 0.42 J/m², as the mean of its two sides."]}, "run_times": {"this_property": ["The learned potential PET-OMat, first guess at the structure, which DFT may not use (8 atoms): 11 s on 4 vCPUs (Intel Xeon).", "The learned potential PET-OMat, screening and relaxations of candidate slabs, 3 runs (at most 128 atoms): from 45 s (1 face) to 4.0 min (15 faces) on 16 vCPUs (Intel Xeon), summing to 5.7 min.", "r²SCAN+rVV10 single point, 18 runs: from 17 s (8 atoms, 140 k-points) to 3.4 min (48 atoms, 15 k-points, cell with vacuum) on 4 vCPUs, summing to 31 min.", "r²SCAN+rVV10 relaxation in a fixed cell, 3 runs (24 atoms, 16 k-points, cell with vacuum): from 2.0 min (6 steps) to 5.2 min (5 steps) on 4 vCPUs (Intel Xeon), summing to 10 min.", "r²SCAN+rVV10 relaxation in a fixed cell, 2 runs (16 k-points, cell with vacuum): 5 s (24 atoms, 6 steps) and 6 s (32 atoms, 7 steps) on one H100 GPU.", "r²SCAN+rVV10 relaxation in a fixed cell, 4 runs (cell with vacuum): from 40 s (24 atoms, 16 k-points, 7 steps) to 2.0 min (48 atoms, 8 k-points, 8 steps) on 16 vCPUs, summing to 6.0 min.", "r²SCAN+rVV10 single point with band energies, 6 runs (cell with vacuum): from 49 s (32 atoms, 20 k-points, bands at 20 k-points) to 2.4 min (64 atoms, 15 k-points, bands at 14 k-points) on 16 vCPUs (AMD EPYC), summing to 7.7 min.", "r²SCAN+rVV10 single point with band energies (8 atoms, 75 k-points, bands at 1 k-point): 12 s on 4 vCPUs (AMD EPYC).", "HSE06 single point with band energies (8 atoms, 75 k-points, bands at 1 k-point): 36 s on 16 vCPUs (AMD EPYC).", "HSE06 single point (8 atoms, 75 k-points): 93 s on 16 vCPUs (AMD EPYC).", "r²SCAN+rVV10 single point, 9 runs (cell with vacuum): from 12 s (24 atoms, 9 k-points) to 67 s (64 atoms, 15 k-points) on 16 vCPUs (AMD EPYC), summing to 4.1 min.", "HSE06 single point, 6 runs (cell with vacuum): from 73 s (24 atoms, 9 k-points) to 5.1 min (48 atoms, 6 k-points) on 16 vCPUs (AMD EPYC), summing to 12 min.", "r²SCAN+rVV10 relaxation in a fixed cell, 3 runs (cell with vacuum): from 56 s (32 atoms, 16 k-points, 6 steps) to 2.3 min (64 atoms, 8 k-points, 8 steps) on 16 vCPUs, summing to 5.1 min.", "r²SCAN+rVV10 single point with band energies (8 atoms, 100 k-points, bands at 1 k-point): 15 s on 4 vCPUs (Intel Xeon 6975P-C).", "Together these used 14 vCPU-hours and 11 s of an H100.", "These runs were for 6 cuts of its faces together."]}}